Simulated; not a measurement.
{"formula": "Cs3U2O7", "space_group": "Cmcm", "property": "band gap", "method": {"name": "HSE06, without phonons or spin–orbit coupling", "program": "dft", "known_error": "We have no test on such magnets, and in our tests on four magnetic dioxides of actinides HSE06 missed the measured gap by 0.3 eV on average."}, "notes": ["The least direct gap is taken within one spin.", "HSE06's band edges were sought on its k-mesh, at points where the ground state's bands lie at or near their edges, and where its own levels pointed to a narrower gap. So a place that symmetry doesn't fix is usually taken from those bands, and is only rough.", "Spin–orbit coupling, which is left out, splits a partly filled f shell, and may change this gap markedly.", "Coordinates of k are in the reciprocal axes of the conventional cell.", "The remaining notes are on the crystal's structure and ground state.", "The ground state's moments on uranium are the spins alone, without the orbital moments that spin–orbit coupling brings. The real moments on uranium, and their order, may be quite different, or they may vanish.", "r²SCAN+U can choose the wrong magnetic order, or give one to a crystal that really has none.", "With a U, an order of the f orbitals can distort a crystal far more than it really does."], "values": {"band_gap_eV": 2.96, "gap_type": "between opposite spins", "valence_top_at": "zone-boundary point k = (0.5, 0.5, 0.5)", "conduction_bottom_at": "zone-boundary point k = (0.5, 0.5, 0)", "least_direct_gap_eV": 2.98, "least_direct_gap_at": "near k = (0.33, 1, 0)", "band_gap_with_spin_orbit_eV": null, "sizes_of_the_largest_moments_within_atomic_spheres_μB": {"U": 0.83}}, "structure": {"cell": {"a": 6.204, "b": 23.999, "c": 6.205}, "sites": [["Cs", "4c", 0, 0.0585, 0.25], ["Cs", "4c", 0, 0.2501, 0.25], ["Cs", "4c", 0, 0.4423, 0.25], ["U", "4c", 0, 0.6567, 0.25], ["U", "4c", 0, 0.8416, 0.25], ["O", "4c", 0, 0.5749, 0.25], ["O", "4c", 0, 0.7567, 0.25], ["O", "4c", 0, 0.9217, 0.25], ["O", "16h", 0.248, 0.1571, 0.5015]], "relaxed_in": "r²SCAN+U (U = 1 eV on uranium)", "starting_structure": "a calculated one from the Alexandria database"}, "ground_state": {"method": "r²SCAN+U", "program": "dft", "energy_above_hull_meV_per_atom": 25, "band_gap_eV": 1.51, "band_gap_with_spin_orbit_eV": 1.24, "magnetic_order": "ferromagnetic"}, "notes_on_the_results": {"notes": ["The valence top is in the majority spin, and the conduction bottom in the other.", "HSE06 with spin–orbit coupling isn't set up here for magnets. The change that the coupling makes in r²SCAN+U would leave a gap of 2.69 eV, but what it does to this partly filled shell there needn't hold in HSE06.", "The remaining notes are on the crystal's structure and ground state.", "The crystal's relaxation began in space group I4/mmm with 12 atoms in the primitive cell, and didn't keep that symmetry."]}, "run_times": {"this_property": ["HSE06 single point with band energies, 2 runs (24 atoms, 36 k-points, bands at 8 k-points, spin-polarised): 8.7 to 11 min each on 32 vCPUs (Intel Xeon).", "PBEsol+U single point, 2 runs (24 atoms, 9 k-points, spin-polarised): 39 to 61 s each on 4 vCPUs (Intel Xeon).", "PBEsol+U search for the lowest filling of the orbitals (24 atoms, 9 k-points, spin-polarised, light settings): 3.9 min on 4 vCPUs (Intel Xeon).", "Together these used 11 vCPU-hours."]}}